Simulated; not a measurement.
{"step": "TiHN* → TiH* + N*", "face": "TiN(100)", "about": "Part of a network of reactions for the thermal atomic layer deposition of TiN on itself. The slab was cut from the crystal at rev-vdW-DF2's lattice (a = 4.230 Å), and is 6.4 Å thick, with its lowest 50% of atoms held and N and Ti outermost. In rev-vdW-DF2 it had the lowest surface energy of 6 endings with the film's own formula, of 6 low-index faces that aren't polar, each in its smallest cell. In rev-vdW-DF2's tests of this slab with Cl, CO and an adatom, a finer k-mesh than the energies' moved an energy of adsorption by up to 0.03 eV (1.4%), a wider cell (where the site was the same) by 0.010 eV (0.5%), and more held layers by 0.12 eV (6.2%), where the percentages are of those energies' mean size. Its low work function can bring the program's warning of density in the vacuum, but 7.5 Å more vacuum moved the energies of NH₃, NH₂ and Br by under 0.001 eV (0.1% of their binding). Vibrations are taken on a rigid slab, so by the reduced mass the stretch of a bond to one of its N, other than H's, can be a quarter or more too low.", "method": "Plane-wave PAW DFT in our DFT code. rev-vdW-DF2 made the structures and vibrations, from starts that learned potentials proposed, and r²SCAN+rVV10, optB88-vdW and RPBE are single points on those structures. optB88-vdW is close kin to rev-vdW-DF2, so their agreement shows little, and RPBE has no dispersion, so it binds large fragments too weakly. A star marks what is adsorbed. Each fragment is alone in its cell on a clean face, where a film that grows is crowded and rough. Energies are electronic, with no zero-point energy unless they say so. The slab is Ti48N48, with its lowest 48 atoms held, in a cell of 1.07 nm² by 22.5 Å, with a dipole correction. Its k-mesh is 2×2 shifted for structures and 3×3 for energies, which are extrapolated from a Gaussian smearing of 0.2 eV. Each energy had a search for lower electronic states. rev-vdW-DF2's also tested for a magnet, and the other methods have spin only where it found one. Wavenumbers are with the slab held still, so by the reduced mass the stretch of a bond to one of its atoms is too low, by up to about half where that atom is much the lighter. Reactants and products are each at their lowest found, and apart, from runs that aren't among those timed here. Atoms count as bonded within 1.22 times the sum of their covalent radii plus 0.1 Å, and hollows of different stacking aren't told apart.", "search": "The learned potential PET-MAD began 18 scans and 40 guesses with the bonds half made, and refined the lowest, which it also tried at 24 other places. Another learned potential climbed from 32 copies of the lowest tops. DFT tried 3 of the lowest paths, and a lower one may exist. Moves between sites and conformers are taken to be faster than the step. One calculator jumped between all these structures, which is the likely cause of any warning on its trajectory's energy.", "known_errors": ["Against 15 barriers of small molecules on Ru, Rh, Ir and NiAl, derived from measurements (three are those of functionals that match molecular beams, one of them RPBE), the mean absolute error was 0.41 eV (46% of the mean size) in rev-vdW-DF2, 0.50 (55%) in r²SCAN+rVV10, 0.35 (39%) in optB88-vdW and 0.16 (18%) in RPBE. On average rev-vdW-DF2 put the 7 from the gas 0.56 eV (77%) too low, the 5 splittings on the surface 0.29 eV (31%) too low and the 3 recombinations 0.28 eV (22%) too high. In rev-vdW-DF2, 29 differences between them of over 0.2 eV (0.87 on average) were 58% off, and 86% had the right sign. So rev-vdW-DF2 missed our pass mark (0.2 eV and 25%, with differences under 50% off and 85% right in sign). RPBE met it. Trends between faces are barely tested. No measured case had a halogen, a precursor or a large ligand, or was on Mo or a silicide.", "In all 26 whole reactions that were checked against tabulated enthalpies (of metal halides, carbonyls and RuO₄), all four methods put the way from the gaseous precursor to the film too far uphill, by a mean 1.6 to 1.9 eV a molecule (47% to 57% of the mean size). Their spread doesn't show this error, and how it's shared among the steps is unknown.", "A random 162 steps were searched again on PET-MAD alone, about three times as hard and from another seed. In rev-vdW-DF2 its top was over 0.1 eV lower (about 14% of a typical barrier) in 24, and that much higher in 11. Only 10 of the lower ones were converged saddles that lead to the products, and those were at most 0.5 eV lower.", "As a test of the program alone, VASP made r²SCAN+rVV10 single points on the same structures for 1099 steps of smaller fragments without spin. Its barriers differed from our DFT code's by a mean 0.004 eV (0.6% of their mean size), and by at most 0.03."], "outcome": "The top is a saddle that was converged on DFT's forces, with a negative curvature along its mode. DFT relaxations from its two sides gave the structures before and after it. Those could stop at 0.05 eV/Å, so either may be a shelf and no true minimum.", "top_above_the_reactants_eV": {"rev-vdW-DF2": 3.19, "r²SCAN+rVV10": 3.26, "optB88-vdW": 3.27, "RPBE": 3.33, "range": "0.14 eV, 4% of their mean size (0.08 eV without RPBE)"}, "reaction_energy_eV": {"rev-vdW-DF2": 3.1, "r²SCAN+rVV10": 3.12, "optB88-vdW": 3.16, "RPBE": 3.19, "range": "0.09 eV, 3% of their mean size (0.06 eV without RPBE)", "signs": "agree"}, "rates": {"about": "By transition-state theory, at kT/h over the highest in free energy of the top and the two sides, with no tunnelling, diffusion or count of equivalent paths. Where two fragments meet, a constant is per site, and is to be multiplied by both coverages. The adsorbate's atoms vibrate harmonically on a rigid slab, with imaginary modes and those under 50 cm⁻¹ raised to that, which understates the entropy of what is loosely bound.", "°C": [200, 300, 400], "forward": {"rev-vdW-DF2_zero_point_change_to_the_top_eV": -0.02, "rev-vdW-DF2_prefactor_over_the_top_at_300_°C_per_s": "3.4e+12", "log10_rate_constant_per_s": {"rev-vdW-DF2": [-21.3, -15.4, -11.2], "r²SCAN+rVV10": [-22.1, -16.0, -11.8], "optB88-vdW": [-22.1, -16.1, -11.8], "RPBE": [-22.8, -16.7, -12.3], "range": [1.5, 1.3, 1.1], "range_without_RPBE": [0.8, 0.7, 0.6]}}, "backward": {"rev-vdW-DF2_zero_point_change_to_the_top_eV": 0.01, "rev-vdW-DF2_prefactor_over_the_top_at_300_°C_per_s": "1.9e+12", "log10_rate_constant_per_s": {"rev-vdW-DF2": [11.2, 11.4, 11.5], "r²SCAN+rVV10": [10.7, 11.0, 11.2], "optB88-vdW": [11.1, 11.3, 11.4], "RPBE": [10.7, 10.9, 11.1], "range": [0.5, 0.5, 0.4], "range_without_RPBE": [0.5, 0.4, 0.3]}}}, "in_rev-vdW-DF2": {"apart": {"TiHN*": "Ti to 1 N and 4 Ti; H to 1 Ti; N to 1 Ti", "TiH*": "Ti to 1 N and 4 Ti; H to 1 Ti", "N*": "N to 1 N and 2 Ti"}, "along_the_path": {"before": {"eV_against_the_top_on_the_structures_mesh": -1.04, "parting_Ti1–N3_Å": 1.94, "bonded": "Ti to 2 N and 2 Ti; H to 1 Ti; N to 1 N and 2 Ti"}, "top": {"eV_against_the_top_on_the_structures_mesh": 0.0, "parting_Ti1–N3_Å": 3.33, "bonded": "Ti to 1 N and 4 Ti; H to 1 Ti; N to 1 N and 2 Ti"}, "after": {"eV_against_the_top_on_the_structures_mesh": -0.01, "parting_Ti1–N3_Å": 3.6, "bonded": "Ti to 1 N and 4 Ti; H to 1 Ti; N to 1 N and 2 Ti"}}, "at_the_top": {"bonds_to_the_slab_Å": {"Ti1–N(s)": [1.88], "Ti1–Ti(s)": [2.67, 2.73, 3.19, 3.28], "H2–Ti(s)": [1.93], "N3–N(s)": [1.4], "N3–Ti(s)": [2.02, 2.03]}, "own_bonds_Å": {"Ti1–H2": 1.82}, "bader_charge_e": -0.42, "bader_charges_e": {"Ti1": 0.91, "H2": -0.56, "N3": -0.77}, "work_function_eV": {"clean": 3.17, "with_it": 3.39}, "d_band_centre_of_the_bonded_atoms_when_clean_eV": 0.79, "moment_of_the_cell_μB": 1.04, "largest_move_of_a_slab_atom_Å": 0.2, "wavenumbers_cm-1": "32 126 304 405 425 563 682 1036 1354", "structure_Å": "Ti1 0.00 0.00 1.79; H2 0.26 1.80 1.84; N3 -2.68 1.88 1.14; Ti(s) 0.22 1.98 -0.08; Ti(s) 2.66 0.18 -0.12; Ti(s) -1.67 -0.81 -0.13; Ti(s) 0.96 -2.37 -0.10; N(s) 0.50 -0.23 0.00; Ti(s) -2.44 3.51 -0.04; Ti(s) -4.09 1.05 -0.05; N(s) -1.87 1.34 0.13"}}, "doubts": ["Some of these results are doubtful; see the notes after them."], "notes_on_the_results": {"doubts": ["On a rigid slab the saddle has no imaginary mode, so its lowest one is left out of the rates."]}, "run_times": ["a search for a fragment's poses with the learned potential PET-MAD (99 atoms): 145 s on 16 vCPUs (Intel Xeon).", "a search for a step's saddles with the learned potential PET-MAD (99 atoms): 1,440 s on 16 vCPUs (Intel Xeon).", "rev-vdW-DF2 search for a saddle and its ends in our DFT code, with the learned potential PET-MAD choosing the steps (99 atoms): 1,372 s on 16 vCPUs (AMD EPYC).", "rev-vdW-DF2 relaxation of a slab in our DFT code (96 atoms): 72 s on 16 vCPUs (Intel Xeon).", "rev-vdW-DF2 single point on a slab in our DFT code, with a search for lower electronic states, 3 runs (96 to 99 atoms): 50 to 360 s each on 16 vCPUs (AMD EPYC, Intel Xeon).", "r²SCAN+rVV10 single point on a slab in our DFT code, with a search for lower electronic states, 2 runs (96 to 99 atoms): 131 to 790 s each on 16 vCPUs (AMD EPYC, Intel Xeon).", "optB88-vdW single point on a slab in our DFT code, with a search for lower electronic states, 2 runs (96 to 99 atoms): 105 to 294 s each on 16 vCPUs (AMD EPYC, Intel Xeon).", "RPBE single point on a slab in our DFT code, with a search for lower electronic states, 2 runs (96 to 99 atoms): 47 to 499 s each on 16 vCPUs (AMD EPYC, Intel Xeon).", "searches for saddles and their ends with a learned potential, and not DFT (99 atoms): 14 s on one shared H100.", "rev-vdW-DF2 force constants of an adsorbate by finite differences in our DFT code (99 atoms): 1,369 s on 16 vCPUs (Intel Xeon)."]}